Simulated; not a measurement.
{"formula": "Sr4FeOsO8", "space_group": "Cmmm", "property": "magnetic ground state among collinear orders", "method": {"name": "r²SCAN+U (U = 2.5 eV on Fe)", "program": "dft", "known_error": "On oxides and halides with a U in our tests, it told rightly whether a magnet has a net moment or is an antiferromagnet in 158 of 184, missed measured ordered moments by 0.3 μB on average, and gave an order to 10 of 11 that really have none. Its competing phases and elements may have used any of our builds. Put on one zero, their energies agreed within 0.13 meV per atom in nine of ten, but about one magnetic run in fifty ended in another state."}, "notes": ["The moments are spins alone, and a site's is that within a sphere whose radius is about 0.4 of its atom's shortest bond. That holds only a third to three quarters of a 4d or 5d ion's spin.", "A label such as O1 counts that element's sites, in the structure's order.", "The values with spin–orbit coupling rest on a further run, with no atom moved and the spins started along c. All the others leave it out.", "With spin–orbit coupling a gap in r²SCAN+U is usually too narrow, so it needn't be nearer the real one than the gap without.", "The magnetic orders were compared without spin–orbit coupling, which is strong on Os, and can change which is lowest."], "caution": "Some of these results are doubtful; see the notes after them.", "structure": {"cell": {"a": 5.553, "b": 12.575, "c": 5.554}, "sites": [["Sr", "4i", 0, 0.354, 0], ["Sr", "4j", 0, 0.1443, 0.5], ["Fe", "2a", 0, 0, 0], ["Os", "2c", 0.5, 0, 0.5], ["O", "4i", 0, 0.1615, 0], ["O", "4j", 0, 0.3411, 0.5], ["O", "8o", 0.2526, 0, 0.2549]], "relaxed_in": "r²SCAN+U (U = 2.5 eV on Fe)", "starting_structure": "a guess, made by putting other elements into another crystal's structure, and relaxing or resizing it with learned potentials"}, "values": {"magnetic_order": "antiferromagnetic", "kind_of_order_is_decided_in_this_method": true, "net_moment_μB_per_formula_unit": 0.0, "site_moments_μB": {"Fe": [3.93, -3.93], "Os": [1.28, -1.28], "O1": [0.13, -0.13], "O2": [0.1, -0.1], "O3": [0.19, -0.19, 0.05, -0.05]}, "with_spin_orbit": {"sizes_of_spin_moments_μB": {"Fe": 3.93, "Os": 1.23, "O": {"from": 0.04, "to": 0.19}}}, "without_it_on_the_same_k_points": {"sizes_of_spin_moments_μB": {"Fe": 3.93, "Os": 1.28, "O": {"from": 0.05, "to": 0.19}}}, "list_of_orders": [{"order": "the ground state's order (spins opposed in half of the Fe–Os pairs at 3.94 Å, half of the Fe–Fe pairs at 5.57 Å and half at 6.86 Å)", "energy_meV_per_magnetic_atom": -47}, {"order": "spins opposed in half of the Fe–Os pairs at 3.94 Å, half of the Fe–Fe pairs at 5.57 Å and all at 6.86 Å", "energy_meV_per_magnetic_atom": -46}, {"order": "spins opposed in half of the Fe–Os pairs at 3.94 Å, half of the Fe–Fe pairs at 5.57 Å and none at 6.86 Å", "energy_meV_per_magnetic_atom": -45}, {"order": "spins opposed in all of the Fe–Os pairs at 3.94 Å, none of the Fe–Fe pairs at 5.57 Å and all at 6.86 Å", "energy_meV_per_magnetic_atom": -36}, {"order": "Fe opposed to Os (spins opposed in all of the Fe–Os pairs at 3.94 Å, none of the Fe–Fe pairs at 5.57 Å and none at 6.86 Å)", "energy_meV_per_magnetic_atom": -36}, {"order": "parallel spins", "energy_meV_per_magnetic_atom": 0}]}, "ground_state": {"method": "r²SCAN+U", "program": "dft", "energy_above_hull_meV_per_atom": 0}, "notes_on_the_results": {"notes": ["By their coarse meshes of k-points, the list's energies can be several meV off.", "Spins are opposed in half of the Fe–Os pairs at 3.93 Å and in half of the Fe–Fe pairs at 5.55 Å. The spins form (110) layers 2.5 Å apart, two up and two down. The pairs that O bridges at over 140° are Fe–O–Os at 3.93 Å (179°), half opposed.", "This is the lowest state found from 11 collinear starts. The list's distances and energies, per Fe or Os atom, are from rougher runs with fewer k-points, on the structure relaxed from parallel spins. With the two compared states relaxed and with the full k-points, this state lies 53 meV per Fe or Os atom below parallel spins. The list leaves out further states, from −40 up. In the list, the state at 0 is a metal.", "In its magnetic order, a distortion shifts atoms by up to 0.03 Å, which is averaged out in the structure that is given. Before that averaging, Fe has 6 O (2 at 1.97, 2 at 2.02 and 2 at 2.03 Å).", "The crystal has moments on Os, which has no U, and in our tests on such compounds the gap in r²SCAN+U was typically a third of HSE06's."]}}